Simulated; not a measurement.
{"formula": "BaPt6Ga12", "space_group": "R-3m", "property": "orbital make-up of the electronic states", "method": {"name": "r²SCAN, with Löwdin's projections of the states", "program": "our DFT code", "known_error": "In our tests on 61 crystals, our DFT code and VASP agreed within 0.05 eV on a centre and 1 point on a share nine times in ten, but another choice of orbitals often changes a share by 10 to 60% of itself, and typically moves a centre by 0.1 eV, or by 0.3 for an early metal's d and 0.7 for a metal's p."}, "notes": ["Our DFT code projects the states on free atoms' orbitals, made orthogonal by Löwdin's method, and our own script averages over energy, so counts and shares are approximate.", "A shell's centre is the mean energy of the middle 80% of its filled states, over all its element's atoms, and its marks are the means around their 10% and 90% points. Its count includes its share of the bonds, so a formally empty shell has one too.", "Energies are from the Fermi level, and states are counted down to −12 eV, or −17 for Ba 5p, Ga 4s and Ga 4p. A shell may have gaps between its marks, so its centre is a mean and needn't be a level. Weight in a distant band can pull a mark far out, and the centre too.", "Densities of states are of both spins, and are converged to about 5%, except beside narrow peaks and in dips. Those at the Fermi level are averaged over about 0.1 eV, so beside a steep edge they take in its tail.", "The rest of the states lies in shells that aren't named, such as most elements' outer s, or in no orbital, as between the atoms. Most metals' empty p shells aren't projected on, so their neighbours' counts and shares take in part of that weight.", "The empty d shell of Ba is projected on for the shares, and not for the counts.", "The d shell of Ba is wide enough to take in part of the neighbours' states, so its weight at the Fermi level can be too high.", "These states are calculated without spin–orbit coupling, which would split Ba 5p and Pt 5d."], "values": {"filled_shells": {"Ba 5p": {"electrons_per_atom": 5.9, "centre_eV": -14.08, "lower_mark_eV": -14.2, "upper_mark_eV": -12.9}, "Pt 5d": {"electrons_per_atom": 8.9, "centre_eV": -4.23, "lower_mark_eV": -6.3, "upper_mark_eV": -2.5}, "Ga 4s": {"electrons_per_atom": 1.1, "centre_eV": -7.05, "lower_mark_eV": -10.3, "upper_mark_eV": -2.0}, "Ga 4p": {"electrons_per_atom": 2.1, "centre_eV": -4.34, "lower_mark_eV": -9.1, "upper_mark_eV": -0.9}}, "states_at_the_fermi_level_per_eV_per_atom": 0.22, "mean_states_per_eV_per_atom_in_ranges_from_the_fermi_level": {"−1.5 to 0 eV": 0.27, "−0.3 to 0 eV": 0.26, "0 to 0.3 eV": 0.28, "0 to 1.5 eV": 0.31}, "shares_at_the_fermi_level_percent": {"Ga 4p": 49, "Pt 5d": 21, "Ga 4s": 18, "Ba 5d": 4, "the rest": 8}, "states_at_the_fermi_level_per_eV_per_atom_of_its_element": {"Ba 5d": 0.17, "Pt 5d": 0.15, "Ga 4s": 0.062, "Ga 4p": 0.17}}, "structure": {"cell": {"a": 11.396, "c": 8.876}, "sites": [["Ba", "3a", 0, 0, 0], ["Pt", "18h", 0.1432, 0.8568, 0.5765], ["Ga", "18g", 0.3876, 0, 0.5], ["Ga", "18h", 0.0862, 0.9138, 0.321]], "relaxed_in": "r²SCAN", "starting_structure": "a calculated one from the Alexandria database"}, "ground_state": {"method": "r²SCAN", "program": "our DFT code", "energy_above_hull_meV_per_atom": 39, "magnetic_order": "none"}, "notes_on_the_results": {"notes": ["Within 1.5 eV of the Fermi level the density of states, per eV and atom and averaged over about 0.1 eV, is highest (0.44) at +1.45 eV. Within 1.5 eV of the Fermi level it is lowest (0.19) at −0.70 eV."]}, "run_times": {"this_property": ["Our DFT code, r²SCAN single point with density of states, 2 runs (19 atoms, 6×6×6 k-mesh, 10×10×10 k-mesh for the density of states): 67 to 77 s each on 16 vCPUs (Intel Xeon).", "Of these, the runs added for the analysis of the shells (methods run: r²SCAN) used 21 vCPU-minutes.", "Of these, the runs added for the analysis of the Fermi level (methods run: r²SCAN) used 18 vCPU-minutes.", "A calculation may also rest on runs that weren't added for it."]}}